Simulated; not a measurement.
{"formula": "Na2BaMg(PO4)2", "space_group": "P-3m1", "property": "band gap under pressure", "method": {"name": "r²SCAN, from cells of slightly less and more volume with the shape and atoms relaxed, at 0 K", "program": "dft", "known_error": "In our tests of r²SCAN on nine mostly stiff crystals without moments, the gap's dE/d ln V was on average 1.0 eV from the measured one and its dE/dP 7 meV per GPa, though a soft crystal's error per GPa can be many times that."}, "notes": ["The remaining notes are on the crystal's structure and ground state.", "A measured crystal that otherwise matches it is reported with a distortion to a lower symmetry, which the calculated one lacks.", "The gap in r²SCAN is typically 20 to 30% too narrow, by our tests."], "caution": "The crystal's structure or ground state is in some doubt; see the notes after the results.", "values": {"gap_slope_with_pressure_meV_per_GPa": 72.9, "gap_slope_with_log_volume_eV": -6.49, "least_direct_gap_slope_with_log_volume_eV": -5.8, "hydrostatic_bulk_modulus_GPa": 89.0}, "structure": {"cell": {"a": 5.329, "c": 6.941}, "sites": [["Na", "2d", "1/3", "2/3", 0.322], ["Ba", "1a", 0, 0, 0], ["Mg", "1b", 0, 0, 0.5], ["P", "2d", "1/3", "2/3", 0.7593], ["O", "2d", "1/3", "2/3", 0.9793], ["O", "6i", 0.1771, 0.8229, 0.6798]], "relaxed_in": "r²SCAN", "starting_structure": "a calculated one from the Materials Project"}, "ground_state": {"method": "r²SCAN", "program": "dft", "energy_above_hull_meV_per_atom": 5, "band_gap_eV": 5.87, "magnetic_order": "none"}, "notes_on_the_results": {"notes": ["With 2% less and more volume (steps of 0.02 in ln V), and the shape and atoms relaxed, the pressure changes by +1.87 and −1.69 GPa, which is a bulk modulus of 89.0 GPa. Each 1% of volume changes a by 0.27% and c by 0.46%.", "The r²SCAN gap changes by +129 meV when squeezed and by −130 meV when stretched, so dE/d ln V is −6.49 eV and dE/dP is 72.9 meV per GPa.", "The least direct gap changes by +115 meV when squeezed and by −117 meV when stretched, so its dE/d ln V is −5.80 eV and its dE/dP is 65.2 meV per GPa.", "The remaining notes are on the crystal's structure and ground state.", "The crystal lies 5 meV per atom above another structure of this formula, a measured one (COD 1548211) in space group P-3."]}, "run_times": {"this_property": ["r²SCAN relaxation in a fixed cell, 5 runs (14 atoms, 288 k-points): from 6 s (1 step) to 13 s (6 steps) on 16 vCPUs (AMD EPYC), summing to 47 s.", "r²SCAN single point with band energies, 3 runs (14 atoms, 72 k-points, bands at 25 k-points): 9 to 10 s each on 4 vCPUs (AMD EPYC), summing to 28 s.", "Together these used 14 vCPU-minutes."]}}